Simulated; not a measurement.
{"fragment": "SiH2CH3", "formula": "SiCH5", "covered_by": "Me-amd*, 4 in the cell, or 2.7 a nm²", "abbreviations": {"Me-amd": "N,N'-dimethylacetamidinate, C4H9N2"}, "face": "CoSi₂(111)", "about": "Part of a network of reactions for the thermal atomic layer deposition of CoSi2 on itself. The slab was cut from the crystal at rev-vdW-DF2's lattice (a = 5.349 Å), and is 10.7 Å thick, with its lowest 50% of atoms held and Si outermost. In rev-vdW-DF2 it had the lowest surface energy of 18 endings of 9 low-index faces that aren't polar, each in its smallest cell, at chemical potentials midway between those of the film's equilibria with its two neighbouring solids. In rev-vdW-DF2's tests of this slab with Cl, CO and an adatom, a finer k-mesh than the energies' moved an energy of adsorption by up to 0.02 eV (1.6%), a wider cell (where the site was the same) by 0.01 eV (1.2%), and more held layers by 0.09 eV (7.5%), where the percentages are of those energies' mean size.", "method": "Plane-wave PAW DFT in our DFT code. rev-vdW-DF2 made the structures and vibrations, from starts that learned potentials proposed, and r²SCAN+rVV10, optB88-vdW and RPBE are single points on those structures. optB88-vdW is close kin to rev-vdW-DF2, so their agreement shows little. RPBE has no dispersion, so it binds large fragments too weakly, to the slab and to each other. A star marks what is adsorbed. Energies are electronic, with no zero-point energy unless they say so. PET-MAD ran with D3 dispersion. The slab is Co48Si96, with its lowest 72 atoms held, in a cell of 1.49 nm² by 27.5 Å, with a dipole correction. Its k-mesh is 2×2 shifted for structures and 3×3 shifted for energies, which are extrapolated from a Gaussian smearing of 0.2 eV. Each energy had a search for lower electronic states. rev-vdW-DF2's also tested for a magnet, and the other methods have spin only where it found one. In a bond or a structure the slab's atoms are marked (s) and the layer's (l), and z is from the slab's highest atom under the layer alone. Atoms count as bonded within 1.22 times the sum of their covalent radii plus 0.1 Å, and hollows of different stacking aren't told apart. Wavenumbers are with the slab held still, so by the reduced mass the stretch of a bond to one of its atoms is too low, by up to about half where that atom is much the lighter. The layer is held still too, so the stretch of a heavy atom's bond to one of its light atoms can be several times too low. The layer's copies are spectators, and whatever the equation names is added to them. Every structure has that same count, which stay whole on the slab but are arranged anew, and its energy is taken against the layer alone, as its own search arranged it, which needn't be the lowest way. What is added can squeeze the spectators into the rest of a small cell, which can cost more than on a wide face at this coverage. Only a metal atom that is added, bare or in a complex, may bond to spectators, and not if one of its ligands is their like. Any other bond to one counts as another species, and so as another step. Whether such a layer would form, or last at a process's temperature, isn't tested here.", "the_layer_alone_in_rev-vdW-DF2": {"copies_by_their_bonds": {"N to 1 Co; N to 1 Si": 3, "N to 1 Co and 1 Si; N to 1 Si": 1}}, "known_errors": ["Against 9 binding energies of H, O and small molecules on Ru, Rh and Ir, derived from measurements, the mean absolute error was 0.33 eV (29% of the mean size) in rev-vdW-DF2, 0.49 (43%) in r²SCAN+rVV10, 0.33 (29%) in optB88-vdW and 0.29 (25%) in RPBE. In rev-vdW-DF2, all of them were too strong. RPBE's error is mostly that of NH₃ and two alkanes, which it binds too weakly or not at all. In rev-vdW-DF2, 7 differences between them of over 0.2 eV (0.61 on average) were 25% off, and 100% had the right sign. So rev-vdW-DF2 missed our pass mark (0.2 eV and 25%, with differences under 50% off and 85% right in sign). Trends between faces are barely tested. No measured case had a halogen, a precursor or a large ligand, or was on Mo or a compound.", "That check is of clean faces. Among spectators only two values were checked, water's binding among O on Ru and CO's barrier to burning among O on Rh (with 0.44 of a layer, against the measured 0.5), and the mean absolute error was 0.18 eV (20% of the mean size) in rev-vdW-DF2, 0.33 (37%) in r²SCAN+rVV10, 0.18 (21%) in optB88-vdW and 0.27 (30%) in RPBE. These are too few for a pass.", "A lower arrangement may exist. A fragment that is no step's reactant has seldom had such a start.", "Of 161 random states and tops on covered faces, a search twice as long from another seed found one lower by over 0.1 eV for 29 (18%), by 1.12 eV at most, and only a higher one for 25. It found one for 1 of the 2 that had none.", "In 14 random cases with no spin in the narrower cells, VASP's r²SCAN+rVV10 gave the saddles' heights over their two ends within 0.008 eV of this program's on average (1.0% of their mean size), and 0.04 eV at worst."], "search": "The learned potential PET-MAD relaxed 68 starts, and then 32 changes to the lowest. Some were set aside, as it broke up (1 start). Another learned potential relaxed the lowest again. DFT relaxed 4 of the proposed structures.", "reaction": "CH4(g) + SiH4(g) → SiH2CH3* + 1.5 H2(g)", "its_energy_eV": {"covered": {"rev-vdW-DF2": -0.68, "r²SCAN+rVV10": -0.67, "optB88-vdW": -0.77, "RPBE": 0.36, "range": "1.13 eV, 182% of their mean size (0.10 eV without RPBE)", "signs": "differ, but only by RPBE's"}, "clean": {"rev-vdW-DF2": -0.63, "r²SCAN+rVV10": -0.75, "optB88-vdW": -0.58, "RPBE": 0.01}}, "rise_from_the_clean_face_eV": {"rev-vdW-DF2": -0.04, "r²SCAN+rVV10": 0.08, "optB88-vdW": -0.19, "RPBE": 0.35, "range": "0.54 eV, 327% of their mean size (0.27 eV without RPBE)", "signs": "differ"}, "in_rev-vdW-DF2": {"bonded": "Si to 1 Co and 1 Si", "bonded_on_the_clean_face": "Si to 1 Co and 1 Si", "bonds_to_the_slab_Å": {"Si5–Co(s)": [2.32], "Si5–Si(s)": [2.79]}, "own_bonds_Å": {"C1–H2": 1.1, "C1–H3": 1.1, "C1–H4": 1.1, "C1–Si5": 1.92, "Si5–H6": 1.52, "Si5–H7": 1.52}, "bader_charge_e": -0.1, "bader_charges_e": {"C1": -0.66, "H2": -0.02, "H3": 0.01, "H4": -0.0, "Si5": 1.9, "H6": -0.67, "H7": -0.66}, "work_function_eV": {"the_layer_alone": 2.35, "with_it": 2.53}, "wavenumbers_cm-1": "83 102 176 180 242 258 412 599 637 665 851 863 928 1199 1393 1405 1992 2031 2916 2994 3013", "to_the_nearest_spectators_Å": ["H6–H(l) 1.99", "H7–H(l) 2.11", "H3–H(l) 2.54"], "structure_Å": "C1 0.00 0.00 2.92; H2 -0.18 -0.24 3.98; H3 -0.47 0.97 2.69; H4 1.08 0.11 2.76; Si5 -0.75 -1.37 1.81; H6 -0.28 -2.65 2.49; H7 -2.16 -1.41 2.38; Co(s) -0.60 -1.32 -0.50; Si(s) -2.77 -1.47 -0.11; H(l) 1.05 -4.04 2.99; H(l) -4.11 -1.11 3.12; H(l) 0.96 2.96 3.36"}, "notes": ["Some of the clean face's values are from a cell of another width."], "doubts": ["Some of these results are doubtful; see the notes after them."], "notes_on_the_results": {"doubts": ["In rev-vdW-DF2 1 of 4 starts of SiH2CH3* didn't stay as they were. The lowest of those became SiHCH3* + H*, 0.40 eV above the given state, which may be short-lived."]}, "run_times": ["a search for a fragment's layers with the learned potential PET-MAD (249 atoms): 7,604 s on 16 vCPUs (AMD EPYC).", "anneals by molecular dynamics, and relaxations with a learned potential, and not DFT (204 atoms): 134 s on one shared H100.", "relaxations with a learned potential, and not DFT, 2 runs (204 to 211 atoms): 2 s each on one shared H100.", "rev-vdW-DF2 relaxation of a slab in our DFT code, 8 runs (204 to 211 atoms): 170 to 642 s each on 16 vCPUs (AMD EPYC, Intel Xeon).", "rev-vdW-DF2 single point on a slab in our DFT code, with a search for lower electronic states, 3 runs (204 to 211 atoms): 383 to 492 s each on 32 vCPUs (AMD EPYC, Intel Xeon).", "a search for a fragment's poses with the learned potential PET-MAD (151 atoms): 212 s on 16 vCPUs (AMD EPYC).", "a search for a fragment's poses among spectators with the learned potential PET-MAD (211 atoms): 1,169 s on 16 vCPUs (AMD EPYC).", "r²SCAN+rVV10 single point on a slab in our DFT code, with a search for lower electronic states, 2 runs (204 to 211 atoms): 180 to 271 s each on 32 vCPUs (AMD EPYC, Intel Xeon).", "optB88-vdW single point on a slab in our DFT code, with a search for lower electronic states, 2 runs (204 to 211 atoms): 50 to 84 s each on 32 vCPUs (AMD EPYC).", "RPBE single point on a slab in our DFT code, with a search for lower electronic states, 2 runs (204 to 211 atoms): 35 to 52 s each on 32 vCPUs (AMD EPYC).", "rev-vdW-DF2 single point on a slab in our DFT code, with a search for lower electronic states (204 atoms): 98 s on 16 vCPUs (Intel Xeon).", "rev-vdW-DF2 force constants of an adsorbate by finite differences in our DFT code, 2 runs (211 atoms): 835 to 1,881 s each on 16 vCPUs (AMD EPYC, Intel Xeon)."]}